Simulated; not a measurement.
{"formula": "Sn4Sb2TeSe", "space_group": "Fmm2", "property": "plasma frequency and Fermi velocity", "method": {"name": "r²SCAN+rVV10", "program": "The DFT code and BoltzTraP2 26.3.1", "known_error": "In our tests on 28 metals, its plasma frequencies missed the measured ones by 13% in the median and were mostly too high, most of all in the magnets Fe and FeSn, at 1.7 and 2.6 times the measured."}, "notes": ["BoltzTraP2 interpolated the bands from 968 irreducible k-points. The sums over the Fermi surface are at 300 K, without spin–orbit coupling. The plasma frequency is Drude's, unscreened. All electrons are taken to have one mean free path λ, which isn't calculated. Correlations that make electrons heavier are left out."], "values": {"plasma_frequency_eV": 4.63, "rms_fermi_velocity_1e5_m_per_s": 7.11, "resistivity_times_mean_free_path_1e-16_ohm_m2": 19.1, "lowest_plasma_frequency_eV": 3.98, "highest_plasma_frequency_eV": 5.7, "resistivity_times_mean_free_path_along_best_axis_1e-16_ohm_m2": 15.0, "resistivity_times_mean_free_path_along_worst_axis_1e-16_ohm_m2": 22.3}, "structure": {"cell": {"a": 8.636, "b": 12.304, "c": 8.707}, "sites": [["Sn", "8c", 0, 0.2449, 0], ["Sn", "8d", 0.2374, 0, 0.2359], ["Sb", "8b", 0.25, 0.25, 0.2539], ["Te", "4a", 0, 0, 0.501], ["Se", "4a", 0, 0, 0.016]], "relaxed_in": "r²SCAN+rVV10", "starting_structure": "a calculated one from the Alexandria database"}, "ground_state": {"method": "r²SCAN+rVV10", "program": "dft", "energy_above_hull_meV_per_atom": 37, "magnetic_order": "none"}, "notes_on_the_results": {"notes": ["The plasma frequency is 5.70 eV along b, 3.99 along c and 3.98 along a, with a root mean square of 4.63. On their own k-mesh, these sums have 0.47 states per eV and atom at the Fermi level.", "The resistivity times λ is 15.0 × 10⁻¹⁶ Ω m² along b, 21.8 along a and 22.3 along c, with a harmonic mean of 19.1."]}, "run_times": {"this_property": ["r²SCAN+rVV10 single point with band energies, 7 runs (8 atoms, 200 k-points): from 11 s (bands at 175 k-points) to 42 s (bands at 968 k-points) on 16 vCPUs (AMD EPYC), summing to 2.9 min.", "BoltzTraP2, band interpolation and Boltzmann transport, 4 runs (8 atoms): from 12 s (4 bands, 71 irreducible k-points) to 14 s (5 bands, 175 irreducible k-points) on 4 vCPUs (AMD EPYC), summing to 51 s.", "Together these used 49 vCPU-minutes."]}}